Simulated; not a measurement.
{"formula": "ScNi8Au3", "space_group": "R3m", "property": "magnetic ground state among collinear orders", "method": {"name": "r²SCAN", "program": "dft", "known_error": "On metals of V to Ni other than oxides and halides in our tests, it told rightly whether a magnet has a net moment or is an antiferromagnet in 82 of 96, made strong magnets' net moments 14% too large on average, and gave moments to 13 of 22 that have no magnetic order. Its competing phases and elements may have used any of our builds. Put on one zero, their energies agreed within 0.13 meV per atom in nine of ten, but about one magnetic run in fifty ended in another state."}, "notes": ["The moments are spins alone, and a site's is that within a sphere whose radius is about 0.4 of its atom's shortest bond.", "A label such as Ni1 counts that element's sites, in the structure's order.", "The values with spin–orbit coupling rest on a further run, with no atom moved and the spins started along c. All the others leave it out.", "Moments that are too large can reverse the polarisation's sign, as they do in iron.", "In our tests r²SCAN made most magnetic metals' net moments too large, a few by over half. A weak moment can be several times too large, and even a large one may not be real."], "caution": "Some of these results are doubtful; see the notes after them.", "values": {"magnetic_order": "ferromagnetic", "kind_of_order_is_decided_in_this_method": true, "net_moment_μB_per_formula_unit": 3.39, "magnetisation_T": 0.26, "site_moments_μB": {"Sc": -0.09, "Ni1": 0.46, "Ni2": 0.57, "Ni3": 0.44, "Ni4": 0.49}, "spin_polarisation_at_fermi_level_percent": -51, "with_spin_orbit": {"sizes_of_spin_moments_μB": {"Ni": {"from": 0.45, "to": 0.57}}, "net_spin_moment_μB_per_formula_unit": 3.48}, "without_it_on_the_same_k_points": {"sizes_of_spin_moments_μB": {"Ni": {"from": 0.46, "to": 0.58}}, "net_spin_moment_μB_per_formula_unit": 3.56}, "list_of_orders": [{"order": "parallel spins", "energy_meV_per_magnetic_atom": 0}, {"order": "spins opposed in none of the Ni2–Ni3 pairs at 2.39 Å, half of the Ni3–Ni4 pairs at 4.13 Å and all of the Ni2–Ni3 pairs at 6.29 Å (0.5 μB on only 7/8 of the Ni)", "energy_meV_per_magnetic_atom": 5.2}, {"order": "spins opposed in half of the Ni3–Ni4 pairs at 4.13 Å (0.4 μB on only 7/8 of the Ni)", "energy_meV_per_magnetic_atom": 9.9}]}, "structure": {"cell": {"a": 4.779, "c": 23.333}, "sites": [["Sc", "3a", 0, 0, 0], ["Ni", "3a", 0, 0, 0.1868], ["Ni", "3a", 0, 0, 0.687], ["Ni", "9b", 0.1669, 0.8331, 0.2698], ["Ni", "9b", 0.1662, 0.8338, 0.7702], ["Au", "3a", 0, 0, 0.3729], ["Au", "3a", 0, 0, 0.4995], ["Au", "3a", 0, 0, 0.8756]], "relaxed_in": "r²SCAN", "starting_structure": "a calculated one from the Alexandria database"}, "ground_state": {"method": "r²SCAN", "program": "dft", "energy_above_hull_meV_per_atom": 119}, "notes_on_the_results": {"notes": ["By their coarse meshes of k-points, the list's energies can be several meV off.", "The polarisation is averaged over about 0.1 eV, and is negative since it favours the minority spin.", "This is the lowest state found from 18 collinear starts. The list's distances and energies, per Ni, are from rougher runs with fewer k-points, on the structure relaxed from parallel spins. With the full k-points, and relaxed only where that promised a gain, the best other state lies 4.4 meV per Ni higher. The list leaves out further states, from +10.0 up."]}}